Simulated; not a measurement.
{"formula": "MgWPt6", "space_group": "P4/mmm", "property": "magnetic ground state among collinear orders", "method": {"name": "r²SCAN", "program": "dft", "known_error": "On metals with no moment on V to Ni or in an f shell in our tests, it told rightly whether a magnet has a net moment or is an antiferromagnet in 4 of 7, gave moments to 7 of 18 that have no magnetic order, and made weak magnets' moments several times too large. Its competing phases and elements may have used any of our builds. Put on one zero, their energies agreed within 0.13 meV per atom in nine of ten, but about one magnetic run in fifty ended in another state."}, "notes": ["The moments are spins alone, and a site's is that within a sphere whose radius is about 0.4 of its atom's shortest bond.", "The values with spin–orbit coupling rest on a further run, with no atom moved and the spins started along c. All the others leave it out."], "caution": "Some of these results are doubtful; see the notes after them.", "structure": {"cell": {"a": 3.942, "c": 7.853}, "sites": [["Mg", "1a", 0, 0, 0], ["W", "1b", 0, 0, 0.5], ["Pt", "1c", 0.5, 0.5, 0], ["Pt", "1d", 0.5, 0.5, 0.5], ["Pt", "4i", 0, 0.5, 0.2582]], "relaxed_in": "r²SCAN", "starting_structure": "a calculated one from the Open Quantum Materials Database"}, "values": {"magnetic_order": "antiferromagnetic", "kind_of_order_is_decided_in_this_method": false, "net_moment_μB_per_formula_unit": 0.0, "site_moments_μB": {"W": [0.1, -0.1]}, "with_spin_orbit": {"sizes_of_spin_moments_μB": {"W": 0.0}}, "without_it_on_the_same_k_points": {"sizes_of_spin_moments_μB": {"W": 0.18}}, "list_of_orders": [{"order": "the ground state's order (spins opposed in all of the W–W pairs at 7.87 Å)", "energy_meV_per_magnetic_atom": -1.1}, {"order": "parallel spins", "energy_meV_per_magnetic_atom": 0}]}, "ground_state": {"method": "r²SCAN", "program": "dft", "energy_above_hull_meV_per_atom": 0}, "notes_on_the_results": {"notes": ["By their coarse meshes of k-points, the list's energies can be several meV off.", "The magnetic order is undecided, since the lowest states are too close to rank with confidence. The values are for one of them. Spins are parallel out to 5.57 Å, and opposed in all of the W–W pairs at 7.85 Å and in none at 7.88 Å. The spins form alternating (001) layers, 7.9 Å apart. DFT often gives a metal weak moments that the real one lacks, so this one's may not be real.", "This is the lowest state found from seven collinear starts. The list's distances and energies, per W, are from rougher runs with fewer k-points, on the structure relaxed from parallel spins. With the two compared states relaxed and with the full k-points, this state lies 0.7 meV per W below the state without moments.", "The moments vanish in a run with spin–orbit coupling, so the magnetic order that is given may exist only without it."]}}